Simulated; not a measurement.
{"property": "capture of carriers at a defect's level", "host": "β-Si₃N₄", "formula": "Si3N4", "space_group": "P6_3/m", "defect": "a vacancy of Si next to an interstitial O", "symbol": "v_Si–O_i", "level": "(-2/-3)", "method": "Every value is calculated by DFT, and not measured, in our plane-wave PAW DFT code. Each is under its method's name: the screened hybrid HSE06; DD-r²SCAN, which is r²SCAN with a share of 1/ε∞ = 0.248 of unscreened exact exchange; the middle-range hybrid HISS; or plain r²SCAN, whose gap is too narrow. The cell has 168 sites, on r²SCAN's lattice, with one mean-value k-point and smooth cutoffs centred on 510 eV (HSE06 and HISS) and 540 eV (DD-r²SCAN and r²SCAN). Each charge's start came from a search of many sites, shapes and spins in r²SCAN and HSE06, on an earlier build. HSE06 relaxed those starts. To find two states that a downhill path joins, one charge's structure is then given the other charge and relaxed. Each method relaxed both states at those spins, and followed each along the line through the minima, with closed shells kept unpolarised. Lower electronic states were searched for at both minima's structures, and not at the other points. The points take a looser SCF tolerance than the default, which moved a test's energy by under 0.2 meV. Where the carrier leaves its orbital on the defect, the difference of the two curves is extended as a straight line. Levels have Kumagai and Oba's correction (Phys. Rev. B 89, 195205), and count from that method's own band edges. The ions beyond the cell are added, as a second vibration that a point charge displaces, to the relaxation energies, Huang–Rhys factors, light, barriers and cross-sections. Cross-sections follow Alkauskas, Yan and Van de Walle (Phys. Rev. B 90, 075202), on each method's anharmonic curves. All take HSE06's electron–phonon coupling with the bands within 26 meV of the edge, uncorrected for the cell's charge, and a point charge's Sommerfeld factor at HSE06's harmonic mean mass. That analysis is by our own code. There is no spin–orbit coupling, dispersion term, vibrational entropy or narrowing of the gap by vibrations.", "lab_check": {"result": "This kind missed most of the marks that were set before it was compared with measurements. Only its levels passed. The figures are HSE06's, mostly for Si, Ge and GaN, and no gate oxide or silicon nitride was checked.", "levels": "Passed in HSE06 and DD-r²SCAN, and missed in the other two. 55 of 57 were found, and missed by 0.13 eV on average (10% of the gap), and by up to 0.67. DD-r²SCAN's missed by 0.13, HISS's by 0.18 and r²SCAN's by 0.28. Differences within a host missed by 0.14 eV, which is 90% of their mean size, though those over 0.2 eV had the right sign in 93% of pairs. The only three in oxides (Ga₂O₃ and ZnO) were all about 0.4 eV too shallow (34 to 71% of their depth). HSE06's gaps of GaN and AlN are 8% too narrow, and the other hybrids' 5 to 16% too wide. Oxides' gaps may be further off.", "relaxation_energies": "Missed. 20 were too large by 0.17 eV on average (53% of the measured mean), as an offset and not a factor, and the other hybrids' were larger still. In GaN about 0.07 eV of that comes from how the measured ones are defined. Changes within a host were good to 28%, and those over 0.1 eV had the right sign in 96% of pairs. Ten phonon energies were 37% too low, largely as they leave out the ions beyond the cell.", "light": "Missed. All 16 energies were too low, by 0.45 eV on average (17%; DD-r²SCAN's missed by 12% and HISS's by 11%) and by up to 1.3 in ZnO, though changes over 0.2 eV within a host all had the right sign. Ten widths in GaN were within 11% on average, but their order was unreliable.", "cross_sections": "Missed badly. 30 of 44 got a value. The 16 that release under three times their relaxation energy were off by a median factor of 10, and by up to 10⁵. The other 14 were off by a median factor of about 6,000, and by up to 10¹⁰ or more, nearly all too low, as were all 7 at attractive centres.", "barriers": "Missed. The cross-sections' own had a value for only 11, which missed by 0.02 eV on average, or as much as their size. Of the 16 classical barriers on the curves, 8 were under 0.1 eV, and the rest were 0.12 to 2.3 eV. So a high barrier or a small cross-section here doesn't show that the real capture is slow."}, "known_error": "A random sample, of 69 levels of 25 defects, was repeated in HSE06 in a cell about twice as large, at one k-point. In gaps over 2 eV the levels moved by 0.3% of the gap on average, the relaxation energies by 1.5% of their mean and the barriers by 5% of theirs. In narrower gaps those were 1.3%, 7% and 27%, the last mostly in a few cases. Cross-sections typically moved under twofold, but at worst by over 10⁵ (in Ge). By the later, fuller set of those repeats, about one in nine distances between the minima, and one in seven Huang–Rhys factors, moved by 10% or more. Searching 26 crossings in all coordinates changed their barriers by about 20% of their mean, and lowered 5 by over 0.1 eV. In a small cell, VASP's HSE06 repeated 172 sums of the two relaxation energies to 0.3% of their mean in the wider gaps, and to 0.5% in the narrower. In one more it ended in another electronic state, and was 55% higher. A barrier that rests on an extended curve is rough. Searching 61 defects again, with three times the random moves, found a lower state at 7 of their 183 stable charges (4%).", "definitions": "Q is the mass-weighted distance along the straight line from the higher charge's minimum (x = 0) to the lower's (x = 1). A charge's relaxation energy is its energy at the other's structure above its own minimum. Its phonon energy is from the cell's curvature along Q about that minimum, and its Huang–Rhys factor counts the phonons in its relaxation. A barrier on the curves is the least classical energy at which the two states meet, with the carrier at its band's edge. Tunnelling or a crossing off the line can make a real activation energy far lower, and a repulsive centre's field adds to it. Marcus's is (released − λ)²/4λ, for the mean relaxation energy λ, where the two are within twofold. A capture is inverted if it releases more than the final charge's relaxation energy. Light's energies are vertical ones, between the level and that band's edge. They're given where they lie in the gap and both charges keep the carrier on the defect, and don't show that it glows. A width is at half height, for a Gaussian. It takes one vibration along the line for all those in the cell, and so is narrower than they would give wherever soft and stiff ones both take part. A cross-section is for direct capture by many phonons alone, into one final structure, and is the coefficient over √(3kT/m), with the density-of-states mass. It leaves out capture through excited or hydrogen-like states, other vibrations, Auger capture and light, so a real one can be far larger. The carrier is taken to be in its band, though many oxides trap holes by themselves. A host's atom between the sites, with an empty site beside it, has sometimes just swung aside by about 1 Å, with its bonds whole. A small v is a vacancy.", "notes_with_values_in_HSE06_unless_they_name_another_method": ["Some of these results are doubtful; see the notes after them."], "band_gap_eV": {"HSE06": 5.77, "DD-r²SCAN": 6.95, "HISS": 6.62, "r²SCAN": 4.99}, "level_above_valence_band_eV": {"HSE06": 3.52, "DD-r²SCAN": 3.8, "HISS": 4.03, "r²SCAN": 2.54}, "distance_between_the_minima_u½Å": {"HSE06": 6.49, "DD-r²SCAN": 6.44, "HISS": 6.42, "r²SCAN": 6.5}, "longest_move_of_an_atom_Å": {"HSE06": 0.97, "DD-r²SCAN": 0.96, "HISS": 0.96, "r²SCAN": 0.97}, "part_of_each_relaxation_energy_from_ions_beyond_the_cell_eV": 0.21, "states": [{"charge": -2, "net_spin_μB": 0, "structure_in_HSE06": "One N lies between the sites, with 1 N at 1.46 Å and 2 Si at 1.66 to 1.78 Å. One O lies between the sites, with 1 N at 1.41 Å and 1 Si at 1.62 Å. A 4-fold site of Si is empty, 2.97 Å from the N and 1.04 Å from the O. A 3-fold site of N is empty, 1.25 Å from the N and 1.52 Å from the O. The two empty sites are 1.73 Å apart. Those two atoms are 2.53 Å apart. Of the host's other atoms, these have drawn apart: Si–N from 1.73 to 2.43 Å.", "relaxation_energy_eV": {"HSE06": 2.57, "DD-r²SCAN": 2.74, "HISS": 3.26, "r²SCAN": 1.68}, "phonon_energy_meV": {"HSE06": 73, "DD-r²SCAN": 72, "HISS": 76, "r²SCAN": 70}, "Huang_Rhys_factor": {"HSE06": 34.0, "DD-r²SCAN": 37.0, "HISS": 42.0, "r²SCAN": 23.0}}, {"charge": -3, "net_spin_μB": 1, "structure_in_HSE06": "One O lies between the sites, with 1 N at 1.46 Å and 2 Si at 1.83 to 1.92 Å. A 4-fold site of Si is empty, 1.89 Å from the O.", "relaxation_energy_eV": {"HSE06": 2.97, "DD-r²SCAN": 3.27, "HISS": 3.22, "r²SCAN": 3.07}, "phonon_energy_meV": {"HSE06": 51, "DD-r²SCAN": 52, "HISS": 52, "r²SCAN": 51}, "Huang_Rhys_factor": {"HSE06": 56.0, "DD-r²SCAN": 61.0, "HISS": 60.0, "r²SCAN": 58.0}}], "electron_capture": {"reaction": "v_Si–O_i(-2) + e⁻ → v_Si–O_i(-3)", "centre": "repulsive", "energy_released_eV": {"HSE06": 2.25, "DD-r²SCAN": 3.15, "HISS": 2.59, "r²SCAN": 2.45}, "barrier_on_the_curves_eV": {"DD-r²SCAN": 0.01}, "Marcus's_barrier_eV": {"HSE06": 0.02, "DD-r²SCAN": 0.0, "HISS": 0.03, "r²SCAN": 0.0}, "absorbed_light_that_frees_the_carrier_eV": {"HSE06": 4.82, "DD-r²SCAN": 5.89, "HISS": 5.86, "r²SCAN": 4.12}, "doubts_on_the_cross_section": "In HSE06, HISS and r²SCAN the curves cross close to the minimum at which the coupling was taken, where a coupling that is linear in the move vanishes, so the cross-section may be off tenfold or more, mostly by being too small. A point charge overstates the repulsion of so heavy or weakly screened a carrier.", "direct_multiphonon_cross_section_at_300_K_cm²": {"HSE06": 1.9e-23, "HISS": 1.5e-22, "r²SCAN": 2.4e-22}, "its_range_among_the_hybrids_in_decades": 0.9, "in_HSE06": {"coupling_eV_per_u½Å": 0.11, "coupling_taken_at": "v_Si–O_i(-2)", "Sommerfeld_factor_at_300_K": 1.1e-05, "coefficient_at_300_K_cm³_per_s": 2.7e-16, "cross_section_cm²": {"150 K": "under 1e-24", "450 K": 9.5e-22}, "its_activation_energy_near_300_K_eV": 0.27}}, "hole_capture": {"reaction": "v_Si–O_i(-3) + h⁺ → v_Si–O_i(-2)", "centre": "attractive", "energy_released_eV": {"HSE06": 3.52, "DD-r²SCAN": 3.8, "HISS": 4.03, "r²SCAN": 2.54}, "barrier_on_the_curves_eV": {"HSE06": "not found, as the level stops moving", "DD-r²SCAN": "not found, as the level stops moving", "HISS": "not found, as the level stops moving", "r²SCAN": "not found, as the level stops moving"}, "Marcus's_barrier_eV": {"HSE06": 0.05, "DD-r²SCAN": 0.05, "HISS": 0.05, "r²SCAN": 0.0}, "emitted_light_eV": {"HSE06": 0.95, "DD-r²SCAN": 1.06, "HISS": 0.77, "r²SCAN": 0.86}, "no_cross_section": "The curves give none."}, "agreement_between_methods": {"the_level_lies": {"in the gap's upper half": "HSE06, DD-r²SCAN, HISS and r²SCAN"}, "the_electron's_capture_is": {"not inverted": "HSE06, DD-r²SCAN, HISS and r²SCAN"}, "the_hole's_capture_is": {"inverted": "HSE06, DD-r²SCAN, HISS and r²SCAN"}, "range_of_λ_among_the_hybrids_as_percent_of_its_mean": 16}, "atoms_in_HSE06": {"orbital_that_takes_the_carrier": "By Löwdin's projections at x = 0.44 and one k-point, which can make like atoms differ, it has 45% on N1 (mostly p) and 31% on N3 (mostly p), and 1% on the half of the atoms that is furthest from the defect.", "bonds_and_near_distances_that_change_most_Å_from_-2_to_-3": ["N1–N3 1.464 → 2.529", "N1–N5 4.046 → 3.110", "N1–N4 4.041 → 3.160", "Si3–O1 2.635 → 1.830", "N1–N2 3.871 → 3.300", "Si1–N3 2.428 → 1.878", "Si1–O1 1.624 → 1.918", "Si2–N1 1.778 → 1.659", "Si3–N7 1.729 → 1.793"], "columns": "atom | place at x = 0, in Å from the defect's middle | move to x = 1, in Å | moments at x = 0 and 1, in μB | Bader charges likewise", "nearest_atoms": ["N1 | 1.35 -0.96 0.00 | -0.55 0.80 0.07 | 0.00 0.68 | -1.56 -1.72", "O1 | -1.00 -0.02 0.00 | -0.45 -0.69 -0.49 | 0.00 0.05 | -1.03 -1.05", "N2 | -2.41 -0.02 0.00 | -0.07 0.16 0.10 | 0.00 0.01 | -1.41 -1.38", "N3 | 2.06 -2.24 0.00 | -0.21 -0.23 0.00 | 0.00 0.07 | -1.62 -2.33", "Si1 | -0.23 -1.45 0.00 | 0.38 -0.23 -0.04 | 0.00 0.03 | 3.22 3.21", "Si2 | 2.28 0.55 0.00 | -0.08 0.17 0.00 | 0.00 0.05 | 3.17 3.20", "N4 | -0.76 2.09 -1.61 | 0.03 -0.04 0.02 | 0.00 0.01 | -2.30 -2.30", "N5 | -0.76 2.09 1.62 | 0.02 -0.04 -0.01 | 0.00 0.02 | -2.30 -2.29", "Si3 | -3.12 -0.51 -1.49 | 0.10 0.01 0.08 | 0.00 0.00 | 3.18 3.21", "N6 | 1.90 2.25 0.00 | 0.09 0.16 0.00 | 0.00 0.01 | -2.36 -2.40", "Si4 | 2.78 -2.84 1.48 | -0.07 -0.04 -0.04 | 0.00 0.01 | 3.18 3.18", "Si5 | 2.78 -2.84 -1.48 | -0.07 -0.04 0.04 | 0.00 0.01 | 3.18 3.18", "N7 | -4.71 0.17 -1.46 | 0.03 0.00 -0.01 | 0.00 0.00 | -2.40 -2.39"]}, "curves_in_HSE06": {"columns": "x | Q in u½Å | the cell's energy in eV above its own minimum, of v_Si–O_i(-2) | of v_Si–O_i(-3). Brackets mark a point that the curve leaves out, as one charge's electrons are changing their state there or before it, and a dash one that wasn't obtained.", "points": ["-0.27 | -1.73 | 2.641 | –", "-0.21 | -1.34 | 1.433 | (4.070)", "-0.14 | -0.92 | 0.626 | (3.439)", "-0.08 | -0.54 | 0.200 | 3.081", "0.00 | 0.00 | 0.000 | 2.762", "0.11 | 0.72 | 0.270 | 2.431", "0.22 | 1.44 | 0.907 | 2.123", "0.33 | 2.16 | 1.659 | 1.884", "0.44 | 2.89 | 2.278 | 1.675", "0.56 | 3.61 | 2.583 | 1.396", "0.67 | 4.33 | 2.588 | 0.999", "0.78 | 5.05 | 2.442 | 0.540", "0.89 | 5.77 | 2.317 | 0.156", "1.00 | 6.49 | 2.359 | 0.000", "1.11 | 7.20 | (2.643) | 0.178", "1.20 | 7.78 | (3.073) | 0.608", "1.30 | 8.42 | – | 1.397", "1.40 | 9.12 | – | 2.612"]}, "host_crystal": {"primitive_cell_Å": ["0.0000 0.0000 -2.9061", "3.8027 -6.5865 0.0000", "-7.6055 0.0000 0.0000"], "supercell_matrix": [[0, 2, 1], [0, 1, -1], [-4, -1, 0]], "nearest_image_Å": 13.2, "means_over_directions_in_r²SCAN": {"optical_permittivity": 4.02, "static_permittivity": 7.75, "mean_longitudinal_optical_phonon_meV": 130}, "masses_of_one_band_and_valley_in_HSE06": {"electron": {"density_of_states": 0.71, "harmonic_mean": 0.47}, "hole": {"density_of_states": 1.0, "harmonic_mean": 0.96}}}, "notes_on_the_results": {"notes_with_values_in_HSE06_unless_they_name_another_method": ["The search for starts, in HSE06 or r²SCAN, met a state well under its own lowest v_Si–O_i(-2), at this charge or another, in which the host had rearranged further or another defect had formed. That state wasn't taken as a start.", "At the other charge's structure v_Si–O_i(-2) has a lower electronic state than the one whose values are given: by 0.56 eV in HSE06 (net spin 0 μB), 0.84 eV in DD-r²SCAN (net spin 0 μB), 0.96 eV in HISS (net spin 0 μB) and 0.36 eV in r²SCAN (net spin 0 μB).", "This v_Si–O_i(-3) lies 0.42 eV above the lowest that was found at that charge, and so is metastable. The level between the two charges' lowest states is at 3.10 eV from the valence band's edge.", "In HSE06, DD-r²SCAN, HISS and r²SCAN the level stops moving along the line before it reaches the valence band. An excited state, which an extended curve may follow, or other motions could still take it there, so this doesn't show that holes are captured slowly.", "In HSE06, DD-r²SCAN and r²SCAN a curve has a hump between the minima, so the straight line is a poor path, and its barriers, phonon energies and cross-sections may be far off.", "In HISS an atom moves by over 0.6 Å, so one straight vibration describes the change only roughly."]}, "run_times": ["HSE06 relaxation and search for lower electronic states in our DFT code, 4 runs (168 atoms): 17 to 39 s each on one H100.", "HSE06 in our DFT code: both charges' relaxations, the points of both curves, and the searches for lower electronic states (168 atoms): 208 s on one H100.", "HSE06 relaxation of the perfect supercell, and band edges in the primitive cell, in our DFT code (168 atoms): 12 s on one H200.", "HSE06 electron–phonon couplings with the band edges in our DFT code (168 atoms): 50 s on one H100.", "DD-r²SCAN in our DFT code: both charges' relaxations, the points of both curves, and the searches for lower electronic states (168 atoms): 236 s on one H100.", "DD-r²SCAN relaxation of the perfect supercell, and band edges in the primitive cell, in our DFT code (168 atoms): 16 s on one H200.", "HISS in our DFT code: both charges' relaxations, the points of both curves, and the searches for lower electronic states (168 atoms): 238 s on one H100.", "HISS relaxation of the perfect supercell, and band edges in the primitive cell, in our DFT code (168 atoms): 27 s on one H200.", "r²SCAN in our DFT code: both charges' relaxations, the points of both curves, and the searches for lower electronic states (168 atoms): 835 s on 32 vCPUs (Intel Xeon 6975P-C).", "r²SCAN relaxation of the perfect supercell, and band edges in the primitive cell, in our DFT code (168 atoms): 9 s on 32 vCPUs (AMD EPYC)."]}